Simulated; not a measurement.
{"formula": "ScHfCoRu", "space_group": "F-43m", "property": "Bader charges", "method": {"name": "r²SCAN, with Bader's analysis of the density", "program": "our DFT code", "known_error": "In our tests on over 100 crystals, our DFT code's and VASP's mean charges of an element differed by 0.01 e in the median, and by about 0.3 e at most, in perchlorates, where our DFT code's match a calculation with all the electrons."}, "notes": ["A Bader charge is not an oxidation state: in a salt it's usually smaller, and in an alloy it also counts how the atoms share the space.", "Our own script averages the atoms' charges, and gives any maximum of the density on a bond between two like atoms of a non-metal or metalloid to those atoms.", "Electrons between the atoms, as in an electride, count as an atom's unless the density has a maximum there.", "The values leave out spin–orbit coupling.", "The remaining notes are on the crystal's structure and ground state.", "r²SCAN puts the magnetic metals Cr, Fe and Co too low in energy beside many of their compounds, so one that has been made can seem unstable, most of all where that element is among its competing phases.", "r²SCAN can give a metal moments that are too large, or that the real one lacks, and can choose the wrong order."], "caution": "The crystal's structure or ground state is in some doubt; see the notes after the results.", "structure": {"cell": {"a": 6.364}, "sites": [["Sc", "4a", 0, 0, 0], ["Hf", "4b", 0.5, 0.5, 0.5], ["Co", "4c", 0.25, 0.25, 0.25], ["Ru", "4d", 0.75, 0.75, 0.75]], "relaxed_in": "r²SCAN", "starting_structure": "a calculated one from the Alexandria database"}, "values": {"mean_charges_e": {"Sc": 1.5, "Hf": 1.41, "Co": -1.02, "Ru": -1.89}, "mean_basin_volumes_Å3": {"Sc": 10.0, "Hf": 14.0, "Co": 17.2, "Ru": 23.3}}, "ground_state": {"method": "r²SCAN", "program": "our DFT code", "energy_above_hull_meV_per_atom": 22, "magnetic_order": "antiferromagnetic"}, "notes_on_the_results": {"notes": ["The remaining notes are on the crystal's structure and ground state.", "In its magnetic order, a distortion strains the crystal by up to 0.2%, which is averaged out in the structure that is given."]}, "run_times": {"this_property": ["Our DFT code, r²SCAN single point with Bader charges (8 atoms, 640 k-points, spin-polarised): 1.7 min on 4 vCPUs (Intel Xeon)."]}}